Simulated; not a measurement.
{"formula": "K2Fe4Cm2O11", "space_group": "Cmmm", "property": "band gap", "method": {"name": "HSE06, without phonons or spin–orbit coupling", "program": "dft", "known_error": "In our tests HSE06 left no gap in two magnets that are measured to have one of about 1 eV or more."}, "notes": ["The calculation keeps the crystal's symmetry, so it could miss a gap that needs orbitals or charges to order, or atoms to pair.", "The remaining notes are on the crystal's structure and ground state.", "Nearly all the compounds of Cm from which the hull is built are copies of like elements' compounds, so a missing competing phase is likelier than usual.", "r²SCAN+U can choose the wrong magnetic order, or give one to a crystal that really has none."], "caution": "The crystal's structure or ground state is in some doubt; see the notes after the results.", "values": {"band_gap_eV": 0.0, "sizes_of_the_largest_moments_within_atomic_spheres_μB": {"Cm": 6.55, "Fe": 3.71, "O": 0.12}}, "structure": {"cell": {"a": 7.832, "b": 15.354, "c": 3.833}, "sites": [["K", "4e", 0.25, 0.25, 0], ["Fe", "4j", 0, 0.1294, 0.5], ["Fe", "4j", 0, 0.3714, 0.5], ["Cm", "4g", 0.2674, 0, 0], ["O", "2c", 0.5, 0, 0.5], ["O", "4i", 0, 0.0927, 0], ["O", "4i", 0, 0.3867, 0], ["O", "4j", 0, 0.2503, 0.5], ["O", "8q", 0.2366, 0.1017, 0.5]], "relaxed_in": "r²SCAN+U (U = 2.5 eV on Fe)", "starting_structure": "a guess, made by putting other elements into another crystal's structure, with its cell estimated from like compounds, by learned potentials and a fit to DFT's volumes"}, "ground_state": {"method": "r²SCAN+U", "program": "dft", "energy_above_hull_meV_per_atom": 29, "band_gap_eV": 0.0, "band_gap_with_spin_orbit_eV": 0.0, "magnetic_order": "antiferromagnetic", "kind_of_order_is_decided_in_this_method": false}, "notes_on_the_results": {"notes": ["The remaining notes are on the crystal's structure and ground state.", "The magnetic order is undecided, since the lowest states are too close to rank with confidence.", "The crystal comes out as a metal with its U, which suits insulators: a U favours moments, and an order of charges or orbitals that would open a gap can be missed."]}, "run_times": {"this_property": ["HSE06 single point with band energies, 2 runs (38 atoms, 32 k-points, bands at 9 k-points, spin-polarised): 18 to 37 min each on 32 vCPUs (Intel Xeon).", "PBEsol+U single point, 3 runs (38 atoms, 8 k-points, spin-polarised): 32 to 63 s each on 4 vCPUs (Intel Xeon), summing to 2.1 min.", "PBEsol+U search for the lowest filling of the orbitals (38 atoms, 8 k-points, spin-polarised, light settings): 45 s on 4 vCPUs (Intel Xeon).", "Together these used 29 vCPU-hours."]}}